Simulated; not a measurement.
{"formula": "GeSi", "space_group": "F-43m", "property": "a dopant's or impurity's charge states, levels and formation energy", "of": {"defect": "Zn on Ge's site"}, "series": ["Guests on Ge's site in GeSi (F-43m)", "Zn on Ge's site in different crystals"], "results": {"r²SCAN": {"method": {"name": "r²SCAN supercell at one k-point, searched from several starting structures in PBEsol, corrected for its size, and set against HSE06's band edges, with the energies of the states that are stable or nearly so from a larger supercell of 128 atoms at four k-points", "program": "VASP 6.6.1 for the supercells and the alignment of the band edges, and our DFT code for the host's permittivities, gap in HSE06 and competing phases, with our own scripts for the search, the relaxations and the size correction", "known_error": "As it's run here, against 16 measured levels of s and p elements on a site (12 in Si or Ge), this method was 0.09 eV off on average, or 7% of the gap (34% at worst), where guessing mid-gap is 31% off. That passed our mark. It gave no value for 2 more. The tests of the method as it's run here weren't blind: the calculation, and our rules for which values count, were refined after results on those cases had been seen, though nothing was fitted to them. Formation energies were checked only for 8 interstitial 3d metals in Si, and were 0.43 eV (16%) from measured ones on average, and mostly too low.", "formation_energies": "They are VASP's, all raised by 0.01 eV, which is our DFT code's difference from it on single points at a charge of −2, each with its own elements. That is because VASP's PAW files here are lighter."}, "values": {"host_band_gap_in_HSE06_eV": 1.09, "stable_charges": [0, -1, -2], "transition_levels": [{"charges": "0/-1", "above_valence_band_eV": 0.21, "below_conduction_band_eV": 0.88, "kind": "probably a shallow acceptor"}, {"charges": "-1/-2", "above_valence_band_eV": 0.45, "below_conduction_band_eV": 0.64}], "formation_energy_with_fermi_level_at_valence_band_top_eV": {"0": 1.94, "-1": 2.15, "-2": 2.6}, "formation_energy_with_fermi_level_in_mid_gap_eV": 1.51, "growth_for_these_energies": {"favours_the_defect": "most", "chemical_potentials_from_elements_at_0_K_eV": {"Zn": 0.0, "Ge": 0.0}, "in_equilibrium_with": ["the phases into which the crystal would decompose, in its place", "elemental Ge", "elemental Zn"]}, "unpaired_electrons": {"0": 0, "-1": 1, "-2": 0}}, "bader_charges": {"method": "Bader's partition of r²SCAN's density in our DFT code, on VASP's structures and spins, in units of e. They are usually much smaller than formal charges.", "by_the_cell's_charge": {"0": {"guest": 0.01, "atom_that_it_replaces": -0.34, "nearest_neighbours": [{"element": "Si", "count": 4, "mean_charge": 0.31, "in_the_perfect_crystal": 0.34}]}, "−1": {"guest": 0.02, "atom_that_it_replaces": -0.34, "nearest_neighbours": [{"element": "Si", "count": 4, "mean_charge": 0.3, "in_the_perfect_crystal": 0.34}]}, "−2": {"guest": -0.01, "atom_that_it_replaces": -0.34, "nearest_neighbours": [{"element": "Si", "count": 4, "mean_charge": 0.35, "in_the_perfect_crystal": 0.34}]}}}, "second_code": {"method": "Our DFT code repeated the stable states in r²SCAN as single points on VASP's structures and spins, with its own PAW files and its own energies of the elements. It then searched each for a lower electronic state, with the spin free and the atoms held. The structures, the band edges, any change in a larger supercell and any hydrogen-like estimate are taken from the first calculation, so those aren't checked.", "levels_above_valence_band": {"(0/−1)": {"VASP_eV": 0.21, "dft_eV": 0.21, "difference_as_percent_of_the_gap": -0.2}, "(−1/−2)": {"VASP_eV": 0.45, "dft_eV": 0.45, "difference_as_percent_of_the_gap": 0.2}}, "formation_energy_from_the_elements_in_mid_gap": {"VASP_eV": 1.5, "dft_eV": 1.51, "difference_as_percent": 0.7}, "search_by_charge": {"0": "It found no state more than 0.05 eV lower.", "−1": "It found no state more than 0.05 eV lower.", "−2": "It found no state more than 0.05 eV lower."}}}, "HSE06": {"method": {"name": "HSE06 supercell at one k-point, with the atoms relaxed from where r²SCAN left them after a search in PBEsol, and corrected for its size, with r²SCAN's changes of energy in a larger supercell of 128 atoms at four k-points", "program": "Our DFT code, after the semilocal runs in VASP 6.6.1, with our own scripts for the search, the relaxations and the size correction", "known_error": "As it's run here, against 18 measured levels of s and p elements on a site (13 in Si or Ge), this method was 0.08 eV off on average, or 9% of the gap (36% at worst), and mostly too high, where guessing mid-gap is 32% off. That passed our mark. The tests of the method as it's run here weren't blind: the calculation, and our rules for which values count, were refined after results on those cases had been seen, though nothing was fitted to them."}, "values": {"host_band_gap_eV": 1.09, "stable_charges": [0, -1, -2], "transition_levels": [{"charges": "0/-1", "above_valence_band_eV": 0.27, "below_conduction_band_eV": 0.82, "doubt": "Its hole may be widely spread, which in so small a cell makes it too deep"}, {"charges": "-1/-2", "above_valence_band_eV": 0.56, "below_conduction_band_eV": 0.53, "doubt": "Its hole may be widely spread, which in so small a cell makes it too deep"}]}}, "DD-RSH-CAM": {"method": {"name": "DD-RSH-CAM supercell at one k-point, with the atoms relaxed from where r²SCAN left them after a search in PBEsol, and corrected for its size, with r²SCAN's changes of energy in a larger supercell of 128 atoms at four k-points", "program": "Our DFT code, after the semilocal runs in VASP 6.6.1, with our own scripts for the search, the relaxations and the size correction", "known_error": "As it's run here, against 16 measured levels of s and p elements on a site (13 in Si or Ge), this method was 0.10 eV off on average, or 10% of the gap (42% at worst), and mostly too high, where guessing mid-gap is 31% off. That passed our mark. It gave no value for 2 more. The tests of the method as it's run here weren't blind: the calculation, and our rules for which values count, were refined after results on those cases had been seen, though nothing was fitted to them."}, "values": {"host_band_gap_eV": 1.01, "stable_charges": [0, -1, -2], "transition_levels": [{"charges": "0/-1", "above_valence_band_eV": 0.33, "below_conduction_band_eV": 0.68, "doubt": "Its hole may be widely spread, which in so small a cell makes it too deep"}, {"charges": "-1/-2", "above_valence_band_eV": 0.61, "below_conduction_band_eV": 0.4, "doubt": "Its hole may be widely spread, which in so small a cell makes it too deep"}]}}}, "formation_energy_from_the_elements_in_mid_gap": {"about": "The guest comes from its element at 0 K, and any atom that it replaces returns to its own, so no compound limits their chemical potentials. The Fermi level is in the middle of HSE06's gap, and each method has its own lowest charge there. The elements have r²SCAN's structures and magnetic orders in each method, but for weak moments and moves worth under 0.05 eV, and any change that r²SCAN found in a larger supercell is added in each. Unless it's noted otherwise, the r²SCAN and rev-vdW-DF2 values are VASP's, shifted by our DFT code's difference from it on single points in r²SCAN. The HSE06 value comes from the same code and supercells as its levels, with no dispersion forces. The rev-vdW-DF2 value comes from single points in VASP on r²SCAN's structures and spins, at each charge within 0.5 eV of the lowest in r²SCAN. HSE06's and rev-vdW-DF2's formation energies haven't been checked against measurements. The charge in mid-gap is −2 in r²SCAN, −1 in HSE06, −2 in rev-vdW-DF2.", "r²SCAN": {"program": "VASP, shifted towards our DFT code", "charge": -2, "energy_eV": 1.51}, "HSE06": {"program": "our DFT code", "charge": -1, "energy_eV": 1.66, "by_charge_with_fermi_level_at_valence_band_top_eV": {"0": 1.94, "−1": 2.21, "−2": 2.77}}, "rev-vdW-DF2": {"program": "VASP, shifted towards our DFT code", "charge": -2, "energy_eV": 1.32}, "agreement": {"on_the_sign": "they agree", "spread_eV": 0.34, "spread_as_percent_of_the_mean_size": 23}}, "explaining_quantities": {"about": "These are for the first supercell, and the charges that came out stable, except those whose energy is only an estimate. Each functional relaxes from the last one's structure, and stops once it's predicted to gain under 8 meV more (16 in r²SCAN, after its first step), so distances may be a few hundredths of an Å off its own minimum, or still the last one's. One k-point can split bonds that should be equal, by as much as 6% for a soft centre in a narrow gap, and so a splitting of that size doesn't show a real distortion. A guest's move off its site may be false too. Orbitals are Kohn–Sham ones at the supercell's one k-point, which misses the band edges, and count from that functional's own valence-band top with no correction for the cell's charge, so they aren't transition levels. The nearest atoms needn't all be bonded.", "host_band_edges_on_r²SCAN's_structure_with_the_mean_potentials_aligned": {"r²SCAN": {"valence_band_top_eV": 0.0, "conduction_band_bottom_eV": 0.78}, "HSE06": {"valence_band_top_eV": -0.21, "conduction_band_bottom_eV": 0.89}}, "host_static_permittivity_in_r²SCAN_principal_values": [13.0, 13.0, 13.0], "r²SCAN": {"moments_and_shares": "within VASP's atomic spheres", "nearest_atoms_of_the_replaced_atom_Å": {"Si": [2.4, 2.4, 2.41, 2.4]}, "by_charge": {"0": {"no_atom_moved_in_this_functional": true, "nearest_atoms_Å": {"Si": [2.29, 2.29, 2.38, 2.38]}, "guest_off_its_site_Å": 0.03, "largest_move_of_a_host_atom_Å": 0.11, "the_cell's_moment_μB": 0, "highest_filled_orbital": {"eV": -0.39, "percent_on_the_guest": 16}, "lowest_empty_orbital": {"eV": 0.25, "percent_on_the_guest": 8}}, "-1": {"nearest_atoms_Å": {"Si": [2.31, 2.32, 2.36, 2.36]}, "guest_off_its_site_Å": 0.01, "largest_move_of_a_host_atom_Å": 0.09, "the_cell's_moment_μB": 1, "moment_on_the_guest_μB": 0.06, "highest_filled_orbital": {"eV": 0.11, "percent_on_the_guest": 8}, "lowest_empty_orbital": {"eV": 0.34, "percent_on_the_guest": 11}}, "-2": {"no_atom_moved_in_this_functional": true, "nearest_atoms_Å": {"Si": [2.3, 2.3, 2.31, 2.31]}, "guest_off_its_site_Å": 0.04, "largest_move_of_a_host_atom_Å": 0.13, "the_cell's_moment_μB": 0, "highest_filled_orbital": {"eV": 0.17, "percent_on_the_guest": 10}, "lowest_empty_orbital": {"eV": 1.26, "percent_on_the_guest": 1}}}}, "HSE06": {"moments_and_shares": "Hirshfeld's and Voronoi's, in our DFT code", "nearest_atoms_of_the_replaced_atom_Å": {"Si": [2.4, 2.4, 2.41, 2.4]}, "by_charge": {"0": {"nearest_atoms_Å": {"Si": [2.32, 2.33, 2.45, 2.45]}, "guest_off_its_site_Å": 0.06, "largest_move_of_a_host_atom_Å": 0.1, "the_cell's_moment_μB": 0, "highest_filled_orbital": {"eV": -0.41, "percent_on_the_guest": 14}, "lowest_empty_orbital": {"eV": 0.48, "percent_on_the_guest": 9}}, "-1": {"nearest_atoms_Å": {"Si": [2.33, 2.33, 2.39, 2.39]}, "guest_off_its_site_Å": 0.01, "largest_move_of_a_host_atom_Å": 0.08, "the_cell's_moment_μB": 1, "moment_on_the_guest_μB": 0.13, "highest_filled_orbital": {"eV": 0.03, "percent_on_the_guest": 6}, "lowest_empty_orbital": {"percent_on_the_guest": 11}}, "-2": {"nearest_atoms_Å": {"Si": [2.33, 2.33, 2.33, 2.33]}, "guest_off_its_site_Å": 0.04, "largest_move_of_a_host_atom_Å": 0.1, "the_cell's_moment_μB": 0, "highest_filled_orbital": {"eV": 0.13, "percent_on_the_guest": 9}, "lowest_empty_orbital": {"eV": 1.6, "percent_on_the_guest": 0}}}}, "DD-RSH-CAM": {"moments_and_shares": "Hirshfeld's and Voronoi's, in our DFT code", "nearest_atoms_of_the_replaced_atom_Å": {"Si": [2.4, 2.4, 2.41, 2.4]}, "by_charge": {"0": {"nearest_atoms_Å": {"Si": [2.34, 2.34, 2.46, 2.46]}, "guest_off_its_site_Å": 0.03, "largest_move_of_a_host_atom_Å": 0.1, "the_cell's_moment_μB": 0, "highest_filled_orbital": {"eV": -0.35, "percent_on_the_guest": 14}, "lowest_empty_orbital": {"eV": 0.54, "percent_on_the_guest": 8}}, "-1": {"nearest_atoms_Å": {"Si": [2.34, 2.34, 2.4, 2.4]}, "guest_off_its_site_Å": 0.01, "largest_move_of_a_host_atom_Å": 0.07, "the_cell's_moment_μB": 1, "moment_on_the_guest_μB": 0.12, "highest_filled_orbital": {"eV": 0.06, "percent_on_the_guest": 6}, "lowest_empty_orbital": {"eV": 0.63, "percent_on_the_guest": 10}}, "-2": {"nearest_atoms_Å": {"Si": [2.34, 2.34, 2.34, 2.34]}, "guest_off_its_site_Å": 0.04, "largest_move_of_a_host_atom_Å": 0.09, "the_cell's_moment_μB": 0, "highest_filled_orbital": {"eV": 0.17, "percent_on_the_guest": 9}, "lowest_empty_orbital": {"eV": 1.5, "percent_on_the_guest": 0}}}}}, "structure": {"host": {"relaxed_in": "r²SCAN", "relaxed_by": "our DFT code", "cell": {"a": 5.547}, "sites": [["Ge", "4a", 0, 0, 0], ["Si", "4c", 0.25, 0.25, 0.25]], "starting_structure": "a calculated one from the Materials Project"}, "defect_in_r²SCAN": {"supercell_vectors_Å": [[-8.32, 0.0, 8.32], [0.0, 8.32, 8.32], [-8.32, 8.32, 0.0]], "the_16_nearest_atoms_from_the_guest_by_charge_Å": {"0": [["Si", -1.33, 1.3, -1.34], ["Si", 1.33, 1.31, 1.34], ["Si", -1.35, -1.44, 1.33], ["Si", 1.33, -1.44, -1.35], ["Ge", 2.73, -0.02, -2.75], ["Ge", -2.75, -0.01, 2.74], ["Ge", 2.75, 0.03, 2.75], ["Ge", -2.76, 2.74, -0.03], ["Ge", 2.75, 2.75, 0.03], ["Ge", -0.04, 2.75, -2.76], ["Ge", 0.02, 2.76, 2.76], ["Ge", -2.76, 0.03, -2.76], ["Ge", 2.76, -2.79, -0.02], ["Ge", -0.02, -2.79, 2.77], ["Ge", -2.78, -2.79, 0.0], ["Ge", 0.0, -2.79, -2.78]], "-1": [["Si", 1.33, 1.34, 1.33], ["Si", -1.34, 1.34, -1.34], ["Si", 1.34, -1.39, -1.36], ["Si", -1.36, -1.39, 1.34], ["Ge", 2.75, 0.04, 2.75], ["Ge", 2.75, -0.01, -2.76], ["Ge", -2.76, -0.01, 2.75], ["Ge", -2.76, 0.04, -2.76], ["Ge", 2.75, 2.77, 0.02], ["Ge", 0.02, 2.77, 2.76], ["Ge", -0.03, 2.76, -2.76], ["Ge", -2.76, 2.76, -0.03], ["Ge", 2.76, -2.77, -0.03], ["Ge", -0.03, -2.77, 2.76], ["Ge", 0.02, -2.77, -2.77], ["Ge", -2.77, -2.77, 0.02]], "-2": [["Si", 1.35, -1.28, -1.36], ["Si", -1.36, -1.28, 1.34], ["Si", 1.31, 1.38, 1.31], ["Si", -1.31, 1.37, -1.31], ["Ge", -0.06, -2.72, 2.75], ["Ge", 2.75, -2.72, -0.06], ["Ge", 2.74, 0.09, 2.74], ["Ge", 0.04, -2.72, -2.76], ["Ge", -2.77, -2.72, 0.04], ["Ge", -2.75, 0.09, -2.75], ["Ge", 0.03, 2.79, 2.75], ["Ge", 2.75, 2.79, 0.02], ["Ge", -2.78, 0.01, 2.77], ["Ge", -0.04, 2.79, -2.76], ["Ge", 2.77, 0.01, -2.78], ["Ge", -2.76, 2.79, -0.04]]}}}, "notes": {"on all the methods": ["Charges from +2 to −2 were calculated, in a supercell of 54 atoms whose images lie 11.8 Å apart. There, at one mean-value k-point, away from Γ, VASP relaxed 39 defect structures with PBEsol, and then, with r²SCAN, the best at each charge that the defect held. A relaxation stops, often at its first step in the second functional, once it is predicted to gain under 4 meV more in the first or 8 meV in the second (16 after its first step), and that gain is counted. One that runs out of steps may have up to 50 meV left. The size correction (after Kumagai and Oba) uses a static permittivity of 13.0. Of the structures in PBEsol, 24 began from random distortions, at charges of +1, 0, −1 and −2. Where PBEsol left other forms near the best there, the lowest few were relaxed in r²SCAN too. That stage found no clearly lower state that is counted. Its best at +2 was so far from stable in PBEsol that it was taken no further.", "Only the nearest neighbours are listed, so longer bonds may be left out.", "Every value leaves out spin–orbit coupling, which in r²SCAN narrows the host's gap by 0.06 eV (7%).", "The host was relaxed with its symmetry kept. On a coarser k-mesh that both codes took, VASP's gap with the supercell's PAW files differs from our DFT code's in HSE06 by +0.009 eV (+0.9%), and in DD-RSH-CAM by +0.058 eV (+5.8%). The conduction-band bottom is set by our DFT code's gap, so depths below it from VASP's cells would change by as much against VASP's own.", "DD-RSH-CAM's share of exact exchange comes from the electronic permittivity in r²SCAN, and wasn't made self-consistent. Fitted to the screening in the random-phase approximation on r²SCAN's bands, its inverse range is 1.22 Å⁻¹.", "The search can still miss a lower structure. In 91 settled defects of a random sample, twelve further random starting structures at each charge that they held lowered the least energy at some Fermi level by over 0.1 eV in 11, in r²SCAN's first supercell. The median of those falls was 0.4 eV (17% of the gap), and the largest 1.9 eV. Counting unstable charges too, 27 of 424 states fell by over 0.1 eV. This record's values include no such further random structures.", "To scale any error here, 0.1 eV is 9.1% of this crystal's gap in HSE06. The tests and other runs of ours that the methods' notes cite mostly used earlier builds of the programs."], "on r²SCAN": ["Aligned by the mean electrostatic potential, HSE06's valence-band top lies 0.21 eV below r²SCAN's, and its conduction-band bottom 0.11 eV above r²SCAN's, whose gap is 0.78 eV with the supercell's settings. Unless it is said below, a deep level stays put while those edges move, so its depth changes by that edge's shift.", "With r²SCAN, VASP also relaxed the states that are stable or nearly so in a larger supercell, of 128 atoms whose images lie 15.7 Å apart, and corrected them likewise. That changed their energies by +0.03 eV at +1, +0.16 eV at 0, +0.10 eV at −1 and 0.00 eV at −2. In that cell they and the perfect crystal were last relaxed with four k-points in place of one, which by itself changed their energies by up to 0.01 eV, except that a state with a trapped or a widely spread carrier kept one, and takes that change from a state without it. The results include those changes, while the structures and the relaxation that follows a capture are the first cell's. Any other charge takes the change of the nearest one that was repeated. Counting from the valence-band top, the first cell alone gave (0/−1) at 0.28 eV; (−1/−2) at 0.55 eV.", "At a charge of 0 and −1 the hole has a wide orbital made of the band's own states, so that hole's energy is counted from the valence-band top, and moves with it from r²SCAN to HSE06.", "At a charge of −2, it has 4 Si at 2.30 Å, where Ge had 4 Si at 2.40 Å. At a charge of −1, with one unpaired electron and 53% of the atoms' spin on three Si, one Zn and two Ge, it has 4 Si at 2.31 to 2.36 Å, where Ge had 4 Si at 2.40 Å. At a charge of 0, it has 4 Si at 2.29 to 2.38 Å, where Ge had 4 Si at 2.40 Å.", "These energies put the crystal 14 meV per atom above its competing phases of other formulas, which is within the functional's error, so it is taken as level with them, which narrows the chemical potentials' range or fixes them.", "The following capture's numbers are only for information, and aren't settled, since a carrier has a wide orbital, which so small a cell confines. At a charge of −1 the defect can capture an electron from the conduction-band bottom, which frees 0.64 eV. The atoms then move, by 1.1 amu^½ Å in mass-weighted distance, and give 0.12 eV to phonons, so the emission peaks at 0.52 eV. Of that relaxation, 0.03 eV is the correction for the cell's size, mostly for the ions' polarisation beyond it. The motion and its forces are only those within the cell. By the forces that set off that motion, the phonons' mean energy is 40 meV, and so the Huang–Rhys factor is 2.9. That makes the band 0.16 eV wide at half its height in the cold, and 0.20 eV at 300 K. The two states' parabolas cross 0.59 eV up, which is the classical barrier to capture without light. Any error in HSE06's gap passes into these energies.", "With the Fermi level at the valence-band top, the formation energy is 1.98 eV at a charge of +1. By these runs that charge is never stable, and in a larger cell the defect may not keep it.", "The level (0/−1) is probably shallow, since nearly all of its depth is the correction for the cell's size. The charge −1 is stable by only 0.12 eV, which is within this method's error, so it may not be stable at all.", "The chemical potentials rest on energies at 0 K in r²SCAN, by our DFT code, of the elements, the host and any competing phases, each relaxed within its symmetry and searched for lower magnetic states in small cells. Those phases were picked from lists of known and predicted crystals by earlier calculations and learned potentials' estimates, so one may have been missed. Unmeasured cells that seem to be only the host with a little of the guest weren't counted."], "on HSE06": ["Our DFT code then relaxed the perfect cell and five of the defect's structures in HSE06, on the same lattice. The perfect cell's atoms hardly moved. The valence-band top is the perfect cell's highest level, moved by HSE06's step from its k-point to the true top, and the gap of 1.1 eV is HSE06's by our DFT code.", "A carrier is widely spread in the hybrid. In so small a cell such a hole's exchange with itself and the size correction tend to make its level too deep, and it may really be shallow.", "At each structure's end our DFT code searched for a lower electronic state, with the net spin free. The atoms were held in that search, so it can miss a state that is lower only once they have moved. For the states that count it found none more than 0.03 eV lower.", "With r²SCAN, VASP also relaxed the states that are stable or nearly so in a larger supercell, of 128 atoms whose images lie 15.7 Å apart, and corrected them likewise. That changed their energies by +0.03 eV at +1, +0.16 eV at 0, +0.10 eV at −1 and 0.00 eV at −2. In that cell they and the perfect crystal were last relaxed with four k-points in place of one, which by itself changed their energies by up to 0.01 eV, except that a state with a trapped or a widely spread carrier kept one, and takes that change from a state without it. HSE06 wasn't run in that cell, and its energies at those charges are given the same changes. Any other charge takes the change of the nearest one that was repeated.", "As the Fermi level rises through the gap, the defect's charge goes from 0 to −1, then −2. (0/−1) lies 0.27 eV above the valence-band top and 0.82 eV below the conduction-band bottom. (−1/−2) lies 0.56 eV above the valence-band top and 0.53 eV below the conduction-band bottom. No positive state was found to be stable in the gap (though the crossing (+1/0) lies only 0.11 eV inside the valence band).", "Counting from the valence-band top, the study from r²SCAN's energies, in the same gap, has (0/−1) at 0.21 eV; (−1/−2) at 0.45 eV.", "At a charge of −2, it has 4 Si at 2.33 Å, where Ge had 4 Si at 2.40 Å. At a charge of −1, with one unpaired electron and 62% of the atoms' spin on three Si, one Zn and two Ge, it has 4 Si at 2.33 to 2.39 Å, where Ge had 4 Si at 2.40 Å. At a charge of 0, it has 4 Si at 2.32 to 2.45 Å, where Ge had 4 Si at 2.40 Å.", "The defect's own relaxation in HSE06 gained 0.07 eV at +1, 0.05 eV at 0, 0.02 eV at −1 and 0.02 eV at −2. At a charge of 0 a carrier has a wide orbital, which in so small a cell gains up to 0.11 eV too much by exchange with itself, so it may be bound that much less.", "The following capture's numbers are only for information, and aren't settled, since a carrier has a wide orbital, which so small a cell confines. At a charge of −2 the defect can capture a hole from the valence-band top, which frees 0.56 eV. The atoms then move, by 1.2 amu^½ Å in mass-weighted distance, and give 0.11 eV to phonons, so the emission peaks at 0.46 eV. By the forces that set off that motion, the phonons' mean energy is 38 meV, and so the Huang–Rhys factor is 2.8. That makes the band 0.15 eV wide at half its height in the cold, and 0.19 eV at 300 K. The two states' parabolas cross 0.49 eV up, which is the classical barrier to capture without light. Any error in HSE06's gap passes into these energies."], "on DD-RSH-CAM": ["Our DFT code then relaxed the perfect cell and five of the defect's structures in DD-RSH-CAM, on the same lattice. The perfect cell's atoms hardly moved. The valence-band top is the perfect cell's highest level, moved by DD-RSH-CAM's step from its k-point to the true top, and the gap of 1.0 eV is DD-RSH-CAM's by our DFT code. DD-RSH-CAM's share of exact exchange falls from 100% at short range to 8% at long range, which is the inverse of the crystal's electronic permittivity, and is half way between at 0.4 Å.", "A carrier is widely spread in the hybrid. In so small a cell such a hole's exchange with itself and the size correction tend to make its level too deep, and it may really be shallow.", "At each structure's end our DFT code searched for a lower electronic state, with the net spin free. The atoms were held in that search, so it can miss a state that is lower only once they have moved. For the states that count it found none more than 0.03 eV lower.", "With r²SCAN, VASP also relaxed the states that are stable or nearly so in a larger supercell, of 128 atoms whose images lie 15.7 Å apart, and corrected them likewise. That changed their energies by +0.03 eV at +1, +0.16 eV at 0, +0.10 eV at −1 and 0.00 eV at −2. In that cell they and the perfect crystal were last relaxed with four k-points in place of one, which by itself changed their energies by up to 0.01 eV, except that a state with a trapped or a widely spread carrier kept one, and takes that change from a state without it. DD-RSH-CAM wasn't run in that cell, and its energies at those charges are given the same changes. Any other charge takes the change of the nearest one that was repeated.", "As the Fermi level rises through the gap, the defect's charge goes from 0 to −1, then −2. (0/−1) lies 0.33 eV above the valence-band top and 0.68 eV below the conduction-band bottom. (−1/−2) lies 0.61 eV above the valence-band top and 0.40 eV below the conduction-band bottom. No positive state was found to be stable in the gap (though the crossing (+1/0) lies only 0.06 eV inside the valence band).", "Counting from the valence-band top, the study from r²SCAN's energies, in HSE06's gap of 1.1 eV, has (0/−1) at 0.21 eV; (−1/−2) at 0.45 eV. That puts (0/−1) 0.88 eV and (−1/−2) 0.64 eV below HSE06's conduction-band bottom.", "At a charge of −2, it has 4 Si at 2.34 Å, where Ge had 4 Si at 2.40 Å. At a charge of −1, with one unpaired electron and 59% of the atoms' spin on three Si, one Zn and two Ge, it has 4 Si at 2.34 to 2.40 Å, where Ge had 4 Si at 2.40 Å. At a charge of 0, it has 4 Si at 2.34 to 2.46 Å, where Ge had 4 Si at 2.40 Å.", "The defect's own relaxation in DD-RSH-CAM gained 0.09 eV at +1, 0.07 eV at 0, 0.03 eV at −1 and 0.04 eV at −2. At a charge of 0 a carrier has a wide orbital, which in so small a cell gains up to 0.14 eV too much by exchange with itself, so it may be bound that much less.", "The following capture's numbers are only for information, and aren't settled, since a carrier has a wide orbital, which so small a cell confines. At a charge of −2 the defect can capture a hole from the valence-band top, which frees 0.61 eV. The atoms then move, by 1.1 amu^½ Å in mass-weighted distance, and give 0.10 eV to phonons, so the emission peaks at 0.51 eV. By the forces that set off that motion, the phonons' mean energy is 39 meV, and so the Huang–Rhys factor is 2.5. That makes the band 0.14 eV wide at half its height in the cold, and 0.18 eV at 300 K. The two states' parabolas cross 0.67 eV up, which is the classical barrier to capture without light. Any error in DD-RSH-CAM's gap passes into these energies."]}, "run_times": ["HSE06 single point, with a search for lower states, in our DFT code (54 atoms): 113 s on 8 vCPUs (AMD EPYC).", "HSE06 relaxation, with a search for lower states, in our DFT code, 6 runs (54 atoms): 66 to 746 s each on 8 vCPUs (AMD EPYC, Intel Xeon).", "HSE06 band edges of the host in our DFT code (2 atoms): 5 s on 16 vCPUs (AMD EPYC).", "DD-RSH-CAM single point, with a search for lower states, in our DFT code (54 atoms): 104 s on 8 vCPUs (AMD EPYC).", "DD-RSH-CAM relaxation, with a search for lower states, in our DFT code, 6 runs (54 atoms): 64 to 1,239 s each on 8 vCPUs (AMD EPYC, Intel Xeon).", "DD-RSH-CAM band edges of the host in our DFT code (2 atoms): 7 s on 16 vCPUs (AMD EPYC).", "HSE06 single point, with a search for lower states, in our DFT code (54 atoms): 12 s on one H200.", "DD-RSH-CAM single point, with a search for lower states, in our DFT code (54 atoms): 14 s on one H200.", "HSE06 single point of a reference in our DFT code, 2 runs (2 atoms): 15 to 16 s each on 8 vCPUs (AMD EPYC).", "r²SCAN single point, with a search for lower states, in our DFT code, 4 runs (54 atoms): 35 to 112 s each on 8 vCPUs (AMD EPYC).", "r²SCAN single point of a reference in our DFT code, 2 runs (2 atoms): 3 to 4 s each on 8 vCPUs (AMD EPYC)."]}